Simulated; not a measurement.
{"formula": "Cs3La2BiSe6", "space_group": "C2/m", "property": "relaxed structure and formation energy", "method": {"name": "r²SCAN+rVV10", "program": "dft"}, "notes": ["A learned potential took the relaxation's first steps, and DFT finished it. No distortion of lower symmetry was looked for, except any that an order of spins or orbitals brings, so the crystal may be unstable against one.", "The values with spin–orbit coupling rest on a further run, with no atom moved. All the others leave it out. In our tests on four compounds of Pb, formation energies lay 0.12 eV per atom below measured enthalpies on average without the coupling, and 0.03 below with it.", "The hull is built from a list of measured and predicted phases of these elements, in the same method. Most of those were relaxed by a learned potential and then loosely by DFT, which in a few left the potential's cell as it was.", "Without spin–orbit coupling, which lowers free atoms of Tl, Pb, Bi and Po, the cohesive energy is too high.", "A label such as Cs1 counts that element's sites, in the structure's order.", "The formation energy is relative to bcc Cs, double hcp La, rhombohedral Bi and trigonal Se.", "Our list of phases has no other structure of this formula, so none was compared.", "Without spin–orbit coupling, the gap in r²SCAN+rVV10 of a compound of Pb, Bi or Po can be far wider than the real one, as it is in PbTe and Bi₂Te₃.", "With spin–orbit coupling a gap in r²SCAN+rVV10 is usually too narrow, so it needn't be nearer the real one than the gap without."], "structure": {"cell": {"a": 7.632, "b": 13.22, "c": 8.704, "beta": 107}, "sites": [["Cs", "2a", 0, 0, 0], ["Cs", "4g", 0, 0.3331, 0], ["La", "4h", 0, 0.1667, 0.5], ["Bi", "2d", 0, 0.5, 0.5], ["Se", "4i", 0.2357, 0, 0.6939], ["Se", "8j", 0.2291, 0.3355, 0.6936]], "relaxed_in": "r²SCAN+rVV10", "before_relaxation": {"source": "a calculated one from the Alexandria database", "space_group": "C2/m", "cell": {"a": 7.726, "b": 13.383, "c": 8.771, "beta": 107.07}, "sites": [["Cs", "2a", 0, 0, 0], ["Cs", "4g", 0, 0.3337, 0], ["La", "4h", 0, 0.1667, 0.5], ["Bi", "2d", 0, 0.5, 0.5], ["Se", "4i", 0.2338, 0, 0.6916], ["Se", "8j", 0.2289, 0.3349, 0.6914]]}}, "values": {"formation_energy_eV_per_atom": -1.703, "energy_above_hull_meV_per_atom": 2, "cohesive_energy_eV_per_atom": 4.17, "band_gap_eV": 2.68, "gap_is_direct": false, "least_direct_gap_eV": 2.89, "density_g_per_cm3": 5.38, "volume_Å3_per_atom": 34.99, "magnetic_order": "none", "formation_energy_with_spin_orbit_eV_per_atom": -1.677, "band_gap_with_spin_orbit_eV": 2.31, "least_direct_gap_with_spin_orbit_eV": 2.35, "dimensions_of_bonding": 3, "is_polar": false, "nearest_neighbours_Å": {"Bi–Se": 2.98, "La–Se": 3.03, "Cs–Se": 3.59}, "neighbours": {"Cs1": "6 Se (4 at 3.59 and 2 at 3.62 Å) [CsSe₆ octahedron, angles 75 to 105°]", "Cs2": "6 Se (4 at 3.59 and 2 at 3.62 Å) [CsSe₆ octahedron, angles 75 to 105°]", "La": "6 Se at 3.03 Å [LaSe₆ octahedron, angles 85 to 94°]", "Bi": "6 Se (4 at 2.98 and 2 at 2.99 Å) [BiSe₆ octahedron, angles 86 to 94°]", "Se1": "1 Bi at 2.99 Å, 2 La at 3.03 Å and 3 Cs (2 at 3.59 and 1 at 3.62 Å)", "Se2": "1 Bi at 2.98 Å, 2 La at 3.03 Å and 3 Cs (2 at 3.59 and 1 at 3.62 Å)"}, "lowest_mixture_of_other_formulas": [{"formula": "CsLaSe2", "space_group": "R-3m", "share_of_atoms": 0.667, "formation_energy_eV_per_atom": -2.095, "structure_is_by_analogy": true}, {"formula": "CsBiSe2", "space_group": "R-3m", "share_of_atoms": 0.333, "formation_energy_eV_per_atom": -0.924, "structure_is_by_analogy": true}], "energy_above_that_mixture_meV_per_atom": 2}, "notes_on_the_results": {"notes": ["Through its 6 Se, La shares edges with 3 La and 3 Bi. Through its 6 Se, Bi shares edges with 6 La. That count leaves out Cs.", "No moments survive from a start with parallel spins.", "The band gap is indirect, from a point near k = (0.15, 0.31, −0.28) to the zone-boundary point k = (0, 1, 0). The least direct gap lies at a point near k = (0.44, 0.38, −0.47). Here k is in the reciprocal axes of the conventional cell."], "on_the_method": {"known_error": "On compounds with a large volume per atom in our tests, it missed measured formation enthalpies by 0.06 eV per atom and volumes by 1.7% on average. Its competing phases and elements may have used any of our builds. Put on one zero, their energies agreed within 0.13 meV per atom in nine of ten, but about one magnetic run in fifty ended in another state."}}, "run_times": {"relaxation_and_ground_state": ["The learned potential PET-MAD, first guess at the structure, which DFT may not use (12 atoms): 15 s on 4 vCPUs (AMD EPYC).", "r²SCAN+rVV10 single point, 2 runs (12 atoms): 14 s (3×3×3 k-mesh, spin-polarised) and 15 s (18 k-points) on 4 vCPUs (Intel Xeon).", "r²SCAN+rVV10 single point (12 atoms, 100 k-points): 15 s on 16 vCPUs (Intel Xeon).", "r²SCAN+rVV10 relaxation (12 atoms, 3×3×3 k-mesh, 6 steps): 15 s on 16 vCPUs (Intel Xeon).", "r²SCAN+rVV10 single point with band energies, 3 runs (12 atoms, 3×3×3 k-mesh): from 13 s (bands at 64 k-points) to 21 s (bands at 78 k-points) on 16 vCPUs (Intel Xeon), summing to 51 s.", "r²SCAN+rVV10+SOC single point with band energies, 2 runs (12 atoms, 18 k-points): 12 s (with a search for the band edges over many further k-points) and 36 s (bands at 14 k-points) on 16 vCPUs.", "Together these used 37 vCPU-minutes."]}}